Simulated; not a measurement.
{"formula": "Ni2InAl", "space_group": "P6_3/mmc", "property": "optical response and colour of a metal", "method": {"name": "r²SCAN", "program": "dft", "known_error": "In our tests on 21 metals, its reflectance near 633 nm missed the measured one by 4 percentage points in the median, but by 19 to 28 in copper, TiN and AuAl₂, and in an earlier test by 38 in VN."}, "notes": ["The spectrum is that of independent particles, without local fields or spin–orbit coupling. The free electrons' damping isn't calculated, but taken as 0.1 eV. The transitions between bands are smeared by 0.1 eV, and their lifetimes, which would smooth peaks and dips, are left out.", "A reflectance is a flat surface's at normal incidence, and the colour is that of its mirror reflection in daylight. They and ε are means over polarisations. The film is free-standing and has that mean ε, and the sunlight is AM1.5G. The sphere is far smaller than the wavelength, and a value for a range is a mean over photon energy. The dip is the lowest clear local minimum from 390 to 750 nm, and its place is only rough.", "The lowest plasmon is taken as the first energy at which ε₁ rises through zero with an ε₂ under 2, or under 5 if that zero is sharp. The strongest peak of energy loss can lie far higher. Over 8 eV ε₁ often grazes zero, so the plasmon can be many eV wide, and another zero could have counted. Its energy hasn't been tested against measurement."], "values": {"unscreened_plasma_energy_of_free_electrons_eV": 5.96, "least_unscreened_plasma_energy_over_polarisations_eV": 5.43, "polarisation_of_plasmon_and_onset": "across c", "lowest_plasmon_eV": 14.51, "interband_onset_eV": null, "reflectance_percent": {"450 nm": 47, "550 nm": 44, "633 nm": 42, "650 nm": 42}, "permittivity_at_633_nm": {"ε1": 1.9, "ε2": 11}, "dip_in_reflectance": {"wavelength_nm": 650, "reflectance_percent": 42}, "interband_ε2": {"0.5 eV": 26, "0.75 eV": 19, "1 eV": 9.7, "1.25 eV": 9.9, "1.5 eV": 12, "2 eV": 10, "3 eV": 10, "5 eV": 9.7}, "colour_CIELAB": {"L*": 72, "a*": -1, "b*": -2, "C*": 2}, "sunlight_absorbed_by_an_opaque_piece_percent": 43, "daylight_through_a_10_nm_film_percent": 34, "width_of_hyperbolic_range_eV": 0.0, "absorption_of_a_small_sphere_in_water_um2_per_um3": {"400 to 700 nm": 18, "700 to 1350 nm": 9.7}, "mean_interband_ε2_from_800_to_2500_nm": 14}, "structure": {"cell": {"a": 4.058, "c": 7.927}, "sites": [["Ni", "4f", "1/3", "2/3", 0.5821], ["In", "2c", "1/3", "2/3", 0.25], ["Al", "2a", 0, 0, 0]], "relaxed_in": "r²SCAN", "starting_structure": "a calculated one from the Alexandria database"}, "ground_state": {"method": "r²SCAN", "program": "dft", "energy_above_hull_meV_per_atom": 91, "magnetic_order": "none"}, "notes_on_the_results": {"notes": ["The free electrons' plasma energy is 5.96 eV (6.2 across c and 5.4 along c). The plasmon is given for light polarised across c, where the crystal conducts best. That polarisation's ε₁ first rises through zero at 2.12 eV, but with an ε₂ of 13 that is too damped to count as a plasmon. The lowest zero that is sharp, or has little loss, is the plasmon at 14.51 eV.", "Up to 8 eV, the mean ε₂ of the transitions between bands has local peaks of 14 at 2.6 eV and 14 at 4.0 eV. For light polarised across c, the ε₂ of the transitions between bands is already over 1 at 0.3 eV, the lowest energy that is looked at, so no onset is given. A clear window, in which it stays under 1 just above the plasmon, is looked for only where the plasmon lies under 5 eV.", "At 633 nm, by axis, ε is −1.1 + 13i across c and 7.9 + 6.4i along c. Depending on the polarisation, it reflects 48% across c and 30% along c, a contrast of 18 points.", "Between 0.5 and 5 eV, a small sphere of it in water absorbs with its most prominent peak at 3.04 eV, where its cross-section for each volume is 26 μm² per μm³ and ε is 1.4 + 9.0i for the polarisation that absorbs most. By 5 eV that cross-section has risen further, to 55. The sphere's plasmon needs ε₁ near −3.5 and a small ε₂.", "From 1.61 eV to 2.12 eV, ε₁ is negative for one polarisation and positive for another, and that is the widest of several such stretches. But to count as hyperbolic it has to be larger in size than ε₂ in both, and no such range is 0.05 eV wide. Within that stretch it comes nearest at 1.69 eV, where ε is −3.6 + 13i across c and 1.7 + 6.2i along c."]}, "run_times": {"this_property": ["r²SCAN single point with independent-particle optics (8 atoms, 726 k-points, 110 bands, k·p interpolation between the k-points): 2.2 min on 4 vCPUs (Intel Xeon)."]}}